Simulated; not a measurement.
{"formula": "Sc4TiSb5", "space_group": "I4/mmm", "property": "relaxed structure and formation energy", "method": {"name": "r²SCAN", "program": "dft", "known_error": "On compounds other than oxides and halides in our tests, it missed measured formation enthalpies by 0.06 eV per atom and volumes by 1.6% on average. Its competing phases and elements may have used any of our builds. Put on one zero, their energies agreed within 0.13 meV per atom in nine of ten, but about one magnetic run in fifty ended in another state."}, "notes": ["A learned potential took the relaxation's first steps, and DFT finished it. No distortion of lower symmetry was looked for, except any that an order of spins or orbitals brings, so the crystal may be unstable against one.", "The values with spin–orbit coupling rest on a further run, with no atom moved and the spins started along c. All the others leave it out.", "The hull is built from a list of measured and predicted phases of these elements, in the same method. Most of those were relaxed by a learned potential and then loosely by DFT, which in a few left the potential's cell as it was.", "In our tests the cohesive energies of 22 transition metals missed by 0.4 eV per atom on average, and a compound carries its elements' errors in proportion.", "The states at the Fermi level are averaged over about 0.1 eV.", "A label such as Sc1 counts that element's sites, in the structure's order.", "Our list of phases has no other structure of this formula, so none was compared.", "r²SCAN can give a metal moments that are too large, or that the real one lacks, and can choose the wrong order."], "structure": {"cell": {"a": 4.121, "c": 29.087}, "sites": [["Sc", "4e", 0, 0, 0.1986], ["Sc", "4e", 0, 0, 0.4006], ["Ti", "2a", 0, 0, 0], ["Sb", "2b", 0, 0, 0.5], ["Sb", "4e", 0, 0, 0.0969], ["Sb", "4e", 0, 0, 0.3]], "relaxed_in": "r²SCAN", "before_relaxation": {"source": "a calculated one from the Alexandria database", "space_group": "I4/mmm", "cell": {"a": 4.12, "c": 29.123}, "sites": [["Sc", "4e", 0, 0, 0.1982], ["Sc", "4e", 0, 0, 0.4003], ["Ti", "2a", 0, 0, 0], ["Sb", "2b", 0, 0, 0.5], ["Sb", "4e", 0, 0, 0.0968], ["Sb", "4e", 0, 0, 0.2997]]}}, "values": {"formation_energy_eV_per_atom": -0.962, "energy_above_hull_meV_per_atom": 48, "cohesive_energy_eV_per_atom": 4.31, "band_gap_eV": 0.0, "states_at_fermi_level_per_eV_per_atom": 0.39, "unenhanced_sommerfeld_coefficient_mJ_per_K2_per_mol_of_atoms": 0.92, "density_g_per_cm3": 5.63, "volume_Å3_per_atom": 24.69, "magnetic_order": "antiferromagnetic", "kind_of_order_is_decided_in_this_method": true, "net_moment_μB_per_formula_unit": 0.0, "formation_energy_with_spin_orbit_eV_per_atom": -0.962, "band_gap_with_spin_orbit_eV": 0.0, "states_at_fermi_level_with_spin_orbit_per_eV_per_atom": 0.39, "dimensions_of_bonding": 3, "is_polar": false, "nearest_neighbours_Å": {"Ti–Sb": 2.82, "Sc–Sb": 2.89}, "neighbours": {"Sc1": "6 Sb (4 at 2.91, 1 at 2.95 and 1 at 2.96 Å) [octahedron]", "Sc2": "6 Sb (1 at 2.89, 4 at 2.91 and 1 at 2.93 Å) [octahedron]", "Ti": "6 Sb (2 at 2.82 and 4 at 2.91 Å) [octahedron]", "Sb1": "2 Sc at 2.89 Å and 4 Ti at 2.91 Å", "Sb2": "1 Ti at 2.82 Å and 5 Sc (4 at 2.91 and 1 at 2.96 Å)", "Sb3": "6 Sc (4 at 2.91, 1 at 2.93 and 1 at 2.95 Å) [octahedron]"}, "lowest_mixture_of_other_formulas": [{"formula": "ScSb", "space_group": "Fm-3m", "share_of_atoms": 0.8, "formation_energy_eV_per_atom": -1.121, "structure_is_from": "the Materials Project"}, {"formula": "TiSb", "space_group": "P6_3/mmc", "share_of_atoms": 0.2, "formation_energy_eV_per_atom": -0.567, "structure_is_from": "the Materials Project"}], "energy_above_that_mixture_meV_per_atom": 48}, "notes_on_the_results": {"notes": ["The formation energy is relative to hcp Sc (ferromagnetic in r²SCAN, unlike the real metal; the moments lower that metal by about 40 meV per Sc atom), ω-Ti (lower in r²SCAN than its usual form) and rhombohedral Sb."]}, "run_times": {"relaxation_and_ground_state": ["The learned potential PET-MAD, first guess at the structure, which DFT may not use (10 atoms): 12 s on 4 vCPUs (AMD EPYC).", "r²SCAN single point, 4 runs (10 atoms): from 7 s (144 k-points, light settings) to 20 s (200 k-points, spin-polarised, light settings) on 4 vCPUs (AMD EPYC), summing to 53 s.", "r²SCAN single point, 7 runs (spin-polarised): from 13 s (20 atoms, 72 k-points, light settings) to 70 s (20 atoms, 196 k-points) on 16 vCPUs (AMD EPYC), summing to 3.7 min.", "r²SCAN relaxation, 2 runs (spin-polarised): 15 s (10 atoms, 243 k-points, 4 steps) and 44 s (20 atoms, 100 k-points, 3 steps) on 16 vCPUs (AMD EPYC).", "r²SCAN single point with band energies (20 atoms, 196 k-points, bands at 138 k-points, spin-polarised): 98 s on 16 vCPUs (AMD EPYC).", "r²SCAN single point with density of states (20 atoms, 49 k-points, 392-point k-mesh for the density of states, spin-polarised): 61 s on 16 vCPUs (AMD EPYC).", "r²SCAN+SOC single point with density of states (20 atoms, 49 k-points, 392-point k-mesh for the density of states): 4.8 min on 16 vCPUs (AMD EPYC).", "Together these used 3.3 vCPU-hours."]}}